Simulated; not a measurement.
{"formula": "Cs2H3AsSeO8", "space_group": "P-1", "property": "spin–orbit splittings at the band edges", "method": {"name": "r²SCAN with spin–orbit coupling", "program": "dft", "known_error": "In our tests on 11 semiconductors with no atom heavier than tellurium, r²SCAN's split-off energies were typically 5% under the measured ones (in Carrier and Wei, arXiv:cond-mat/0403409), while its gaps are usually too narrow, and its spin splittings have had only one test against measurement (Sakano et al., arXiv:1205.3005)."}, "notes": ["The bands, and so the gap, were made self-consistent with spin–orbit coupling, with no atom moved.", "The crystal has an inversion, which with time reversal keeps every level twofold, so no band's spins are split.", "Coordinates of k are in the reciprocal axes of the conventional cell.", "The remaining notes are on the crystal's structure and ground state.", "The gap in r²SCAN is typically 20 to 30% too narrow, by our tests."], "values": {"r²SCAN_gap_without_the_coupling_eV": 4.86, "r²SCAN_gap_with_the_coupling_eV": 4.86, "valence_top_at": "zone-boundary point k = (0, 0.5, 0)", "conduction_bottom_at": "Γ", "valence_spin_splitting_meV": 0, "valence_spin_splitting_coefficient_α_eV_Å": 0, "conduction_spin_splitting_meV": 0, "conduction_spin_splitting_coefficient_α_eV_Å": 0}, "structure": {"cell": {"a": 7.99, "b": 8.052, "c": 8.065, "alpha": 88.03, "beta": 88.88, "gamma": 79.35}, "sites": [["Cs", "2i", 0.1125, 0.2789, 0.6594], ["Cs", "2i", 0.3793, 0.2269, 0.1675], ["H", "1a", 0, 0, 0], ["H", "1h", 0.5, 0.5, 0.5], ["H", "2i", 0.231, 0.8794, 0.6186], ["H", "2i", 0.2633, 0.6163, 0.05], ["As", "2i", 0.1046, 0.7488, 0.8327], ["Se", "2i", 0.3827, 0.7514, 0.3313], ["O", "2i", -0.0014, 0.339, 0.3025], ["O", "2i", 0.0151, 0.1446, 0.017], ["O", "2i", 0.2244, 0.8877, 0.7429], ["O", "2i", 0.247, 0.9016, 0.421], ["O", "2i", 0.2546, 0.5937, 0.9295], ["O", "2i", 0.2818, 0.6139, 0.2506], ["O", "2i", 0.4899, 0.3527, 0.5186], ["O", "2i", 0.498, 0.1685, 0.8036]], "relaxed_in": "r²SCAN", "starting_structure": "a calculated one from the Materials Project"}, "ground_state": {"method": "r²SCAN", "program": "dft", "energy_above_hull_meV_per_atom": 4, "magnetic_order": "none"}, "notes_on_the_results": {"notes": ["Without the coupling, neither edge is a threefold level that lies clear of the other bands, so no split-off energy is given."]}, "run_times": {"this_property": ["r²SCAN+SOC single point with band energies (30 atoms, 3×3×3 k-mesh, with a search for the band edges over many further k-points): 26 s on 16 vCPUs (Intel Xeon)."]}}